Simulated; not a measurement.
{"formula": "Pb3Mg3(TeO6)(PO4)2", "space_group": "P321", "property": "orbital make-up of the electronic states", "method": {"name": "r²SCAN, with Löwdin's projections of the states", "program": "our DFT code", "known_error": "In our tests on 61 crystals, our DFT code and VASP agreed within 0.05 eV on a centre and 1 point on a share nine times in ten, but another choice of orbitals often changes a share by 10 to 60% of itself, and typically moves a centre by 0.1 eV, or by 0.3 for an early metal's d and 0.7 for a metal's p."}, "notes": ["Our DFT code projects the states on free atoms' orbitals, made orthogonal by Löwdin's method, and our own script averages over energy, so counts and shares are approximate.", "A shell's centre is the mean energy of the middle 80% of its filled states, over all its element's atoms, and its marks are the means around their 10% and 90% points. Its count includes its share of the bonds, so a formally empty shell has one too.", "What a shell has below the lowest energy that is counted, as in the 2s bands of N, O and F, is left out, so its count can be short.", "Energies are from the valence-band top, and states are counted down to −12 eV, or −17 for Pb 6s and Te 5s. A shell may have gaps between its marks, so its centre is a mean and needn't be a level. Weight in a distant band can pull a mark far out, and the centre too.", "The shares of the highest filled and the lowest empty state are means over any states that are degenerate with them. Those within 0.3 eV can differ, since a flatter band nearby can outweigh that state.", "The rest of the states lies in shells that aren't named, such as most elements' outer s, or in no orbital, as between the atoms. Most metals' empty p shells aren't projected on, so their neighbours' counts and shares take in part of that weight.", "These states are calculated without spin–orbit coupling, which would split Pb 6p and Te 5p.", "The remaining notes are on the crystal's structure and ground state.", "The gap in r²SCAN is typically 20 to 30% too narrow, by our tests.", "With spin–orbit coupling a gap in r²SCAN is usually too narrow, so it needn't be nearer the real one than the gap without."], "values": {"filled_shells": {"Pb 6s": {"electrons_per_atom": 1.9, "centre_eV": -4.89, "lower_mark_eV": -6.7, "upper_mark_eV": -0.3}, "Pb 6p": {"electrons_per_atom": 0.9, "centre_eV": -2.7, "lower_mark_eV": -5.3, "upper_mark_eV": -0.8}, "P 3p": {"electrons_per_atom": 1.0, "centre_eV": -4.92, "lower_mark_eV": -5.7, "upper_mark_eV": -3.0}, "Te 5s": {"electrons_per_atom": 0.7, "centre_eV": -9.11, "lower_mark_eV": -9.2, "upper_mark_eV": -8.0}, "Te 5p": {"electrons_per_atom": 1.2, "centre_eV": -5.03, "lower_mark_eV": -5.3, "upper_mark_eV": -4.1}, "O 2p": {"electrons_per_atom": 5.1, "centre_eV": -2.45, "lower_mark_eV": -5.7, "upper_mark_eV": -0.5}}, "shares_within_0.3_eV_of_the_valence_band_top_percent": {"O 2p": 79, "Pb 6s": 16, "Pb 6p": 2, "the rest": 2}, "shares_within_0.3_eV_of_the_conduction_band_bottom_percent": {"Pb 6p": 75, "O 2p": 6, "Te 5p": 1, "the rest": 17}, "shares_of_the_highest_filled_state_percent": {"O 2p": 78, "Pb 6s": 18, "Pb 6p": 2, "the rest": 2}, "shares_of_the_lowest_empty_state_percent": {"Pb 6p": 76, "O 2p": 4, "Te 5p": 2, "the rest": 18}}, "structure": {"cell": {"a": 8.426, "c": 5.217}, "sites": [["Pb", "3e", 0.4026, 0, 0], ["Mg", "3f", 0.7493, 0, 0.5], ["P", "2d", "1/3", "2/3", 0.5472], ["Te", "1a", 0, 0, 0], ["O", "2d", "1/3", "2/3", 0.2542], ["O", "6g", 0.0878, 0.213, 0.2147], ["O", "6g", 0.1954, 0.7199, 0.6576]], "relaxed_in": "r²SCAN", "starting_structure": "a measured one from the Crystallography Open Database"}, "ground_state": {"method": "r²SCAN", "program": "our DFT code", "energy_above_hull_meV_per_atom": 0, "magnetic_order": "none"}, "run_times": {"this_property": ["Our DFT code, r²SCAN single point with density of states (23 atoms, 80 k-points, 704-point k-mesh for the density of states): 45 s on 16 vCPUs (AMD EPYC)."]}}